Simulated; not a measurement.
{"formula": "KOs2O6", "space_group": "Fd-3m", "property": "optical response and colour of a metal", "method": {"name": "r²SCAN", "program": "dft", "known_error": "In our tests on 21 metals, its reflectance near 633 nm missed the measured one by 4 percentage points in the median, but by 19 to 28 in copper, TiN and AuAl₂, and in an earlier test by 38 in VN."}, "notes": ["The spectrum is that of independent particles, without local fields or spin–orbit coupling. The free electrons' damping isn't calculated, but taken as 0.1 eV. The transitions between bands are smeared by 0.1 eV, and their lifetimes, which would smooth peaks and dips, are left out.", "A reflectance is a flat surface's at normal incidence, and the colour is that of its mirror reflection in daylight. They and ε are means over polarisations. The film is free-standing and has that mean ε, and the sunlight is AM1.5G. The sphere is far smaller than the wavelength, and a value for a range is a mean over photon energy. The dip is the lowest clear local minimum from 390 to 750 nm, and its place is only rough.", "These are the figures of the magnetic order that is given, and can change much with that order. The plasma energy and colour can be far off if the moments are false. Its magnetic order, with its orbitals, has less symmetry than the structure, and so adds to any difference between polarisations. Domains, or warmth, would average that part out.", "The remaining notes are on the crystal's structure and ground state.", "A real form can lie above another if it is made at high pressure or temperature. DFT can also misrank two forms, as r²SCAN puts rutile above anatase, and hcp Co above bcc.", "Without a U, r²SCAN can turn an insulating oxide or halide with moments into a metal.", "The magnetic orders were compared without spin–orbit coupling, which is strong on Os, and can change which is lowest.", "r²SCAN can give a metal moments that are too large, or that the real one lacks, and can choose the wrong order."], "caution": "Some of these results are doubtful; see the notes after them.", "structure": {"origin_choice": 2, "cell": {"a": 10.088}, "sites": [["K", "8a", 0.125, 0.125, 0.125], ["Os", "16d", 0.5, 0.5, 0.5], ["O", "48f", 0.433, 0.125, 0.125]], "relaxed_in": "r²SCAN", "starting_structure": "a measured one from the Crystallography Open Database"}, "values": {"unscreened_plasma_energy_of_free_electrons_eV": null, "lowest_plasmon_eV": null, "interband_onset_eV": null, "reflectance_percent": {"450 nm": 23, "550 nm": 23, "633 nm": 54, "650 nm": 61}, "permittivity_at_633_nm": {"ε1": -3.4, "ε2": 3.6}, "dip_in_reflectance": {"wavelength_nm": 520, "reflectance_percent": 13}, "interband_ε2": {"0.5 eV": 38, "0.75 eV": 24, "1 eV": 22, "1.25 eV": 18, "1.5 eV": 15, "2 eV": 3.5, "3 eV": 4.7, "5 eV": 2.7}, "plasmonic_quality_−ε1/ε2_at_633_nm": 0.94, "colour_CIELAB": {"L*": 60, "a*": 31, "b*": 12, "C*": 33}, "sunlight_absorbed_by_an_opaque_piece_percent": 55, "daylight_through_a_10_nm_film_percent": 74, "width_of_hyperbolic_range_eV": null, "absorption_of_a_small_sphere_in_water_um2_per_um3": {"400 to 700 nm": 30, "700 to 1350 nm": 9.0}, "mean_interband_ε2_from_800_to_2500_nm": 22}, "ground_state": {"method": "r²SCAN", "program": "dft", "energy_above_hull_meV_per_atom": 20, "magnetic_order": "antiferromagnetic"}, "notes_on_the_results": {"notes": ["In this method it is a semimetal, whose few free carriers depend on how the Fermi level is smeared. Their plasma energy comes out about 0.7 eV, which is too rough to count as a value, and the plasmon gets none either.", "Up to 8 eV, the mean ε₂ of the transitions between bands has local peaks of 6.0 at 3.2 eV, 4.0 at 4.7 eV, 3.6 at 5.7 eV and 3.0 at 7.6 eV. It is already over 1 at 0.3 eV, the lowest energy that is looked at, so no onset is given.", "At 633 nm, depending on the polarisation, the reflectance runs from 54 to 56%, a contrast of 3 points by the unrounded values.", "Between 0.5 and 5 eV, a small sphere of it in water absorbs with its most prominent peak at 1.98 eV, where its cross-section for each volume is 59 μm² per μm³ and ε is −3.1 + 3.2i. The sphere's plasmon needs ε₁ near −3.5 and a small ε₂.", "From 0.33 eV to 0.72 eV, ε₁ is negative for one polarisation and positive for another, and that is the widest of several such stretches. But to count as hyperbolic it has to be larger in size than ε₂ in both, and no such range is 0.05 eV wide. Within that stretch it comes nearest at 0.64 eV, where ε is −8.7 + 18i along a and 7.2 + 29i at 30° from c.", "The order of its spins splits polarisations that the structure makes alike, so its contrast between polarisations and any hyperbolic range may owe something to that order, and aren't given as values.", "The remaining notes are on the crystal's structure and ground state.", "The crystal lies 20 meV per atom above another structure of this formula, one from the Materials Project in space group P-1.", "In its magnetic order, a distortion shifts atoms by up to 0.09 Å, which is averaged out in the structure that is given.", "Spin–orbit coupling takes the ground state's density of states at the Fermi level from 0.25 to 0.33 per eV per atom."]}, "run_times": {"this_property": ["r²SCAN single point with independent-particle optics (36 atoms, 245 k-points, 352 bands, k·p interpolation between the k-points, spin-polarised): 3.8 min on 16 vCPUs (AMD EPYC)."]}}